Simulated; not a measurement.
{"formula": "MgZnTe2", "space_group": "I-42d", "property": "point defect", "of": {"defect": "interstitial H"}, "method": {"name": "DD-RSH-CAM supercell at one k-point, with the atoms held where r²SCAN+rVV10 left them after a search in PBEsol, and corrected for its size", "program": "VASP 6.6.1, with our DFT code for the band gap and the permittivities, and pydefect 0.10.1 for the correction", "known_error": "Hydrogen's levels were 0.13 eV from measured ones on average in eight semiconductors."}, "notes": ["Charges from +1 to −1 were calculated, in a supercell of 48 atoms whose images lie 11.7 Å apart. There, at one mean-value k-point, away from Γ, VASP relaxed ten defect structures with PBEsol, and then, with r²SCAN+rVV10, the best at each charge that the defect held. A relaxation stops, often at its first step in the second functional, once it is predicted to gain under 4 meV more in the first or 8 meV in the second, and that gain is counted. One that runs out of steps may have up to 50 meV left. The size correction (after Kumagai and Oba) uses a static permittivity of 8.6 to 8.7 by axis.", "VASP then ran DD-RSH-CAM on four of the defect's structures and on the perfect cell, with the atoms held. Those are the states that were stable in r²SCAN or might become so, and the hybrid hasn't tested any other charge. The valence-band top is the perfect cell's highest level, moved by r²SCAN's step from its k-point to the true top, and the gap of 3.4 eV is DD-RSH-CAM's by our DFT code. These values leave out spin–orbit coupling, which narrows the ground state's gap by 0.26 eV. DD-RSH-CAM's share of exact exchange falls from 100% at short range to 16% at long range, which is the inverse of the crystal's electronic permittivity, and is half way between at 0.4 Å.", "Only its likeliest places were calculated, so a lower one may have been missed. Only the nearest neighbours are listed, so longer bonds may be left out.", "The remaining notes are on the crystal's structure and ground state.", "The gap in r²SCAN+rVV10 is typically 20 to 30% too narrow, by our tests.", "With spin–orbit coupling a gap in r²SCAN+rVV10 is usually too narrow, so it needn't be nearer the real one than the gap without."], "values": {"host_band_gap_eV": 3.35, "stable_charges": [1, -1], "transition_levels": [{"charges": "+1/-1", "above_valence_band_eV": 1.5, "below_conduction_band_eV": 1.85}]}, "structure": {"cell": {"a": 6.289, "c": 12.42}, "sites": [["Mg", "4a", 0, 0, 0], ["Zn", "4b", 0, 0, 0.5], ["Te", "8d", 0.2686, 0.25, 0.125]], "relaxed_in": "r²SCAN+rVV10", "starting_structure": "a calculated one from the Alexandria database"}, "ground_state": {"method": "r²SCAN+rVV10", "program": "our DFT code", "energy_above_hull_meV_per_atom": 16, "magnetic_order": "none"}, "notes_on_the_results": {"notes": ["As the Fermi level rises through the gap, the defect's charge goes from +1 to −1. (+1/−1) lies 1.50 eV above the valence-band top and 1.85 eV below the conduction-band bottom. It takes more than one electron at once (negative U), and there the charge 0 lies 0.64 eV higher.", "Counting from the valence-band top, the study from r²SCAN+rVV10's energies, in HSE06's gap of 2.8 eV, has (+1/−1) at 1.15 eV. That puts (+1/−1) 1.64 eV below HSE06's conduction-band bottom.", "At a charge of +1, it has 1 Te at 1.70 Å and 1 Zn at 2.04 Å. At a charge of −1, it has 1 Zn at 1.68 Å and 2 Mg at 2.18 Å, and one Zn atom has moved 1.2 Å towards it."]}, "run_times": {"this_property": ["Our DFT code, r²SCAN DFPT permittivity and Born charges with their ground state (8 atoms, 75 k-points, further k-points of its own for the field's response): 21 s on 16 vCPUs (AMD EPYC).", "Our DFT code, RPA@r²SCAN dielectric matrix at one q-point with its ground state (8 atoms, 4 k-points, 1,025 empty bands, 150 eV screening cutoff): 27 s on 16 vCPUs (AMD EPYC).", "Our DFT code, DD-RSH-CAM single point (8 atoms, 75 k-points): 58 s on 16 vCPUs (AMD EPYC).", "Our DFT code, DD-RSH-CAM's screened stand-in single point with band energies (8 atoms, 75 k-points, bands at 3 k-points): 84 s on 16 vCPUs (AMD EPYC).", "Our DFT code, r²SCAN single point, 2 runs (8 atoms): 8 s (36 k-points) and 10 s (147 k-points) on 4 vCPUs (AMD EPYC).", "Our DFT code, r²SCAN single point with band energies, 3 runs (8 atoms): from 8 s (36 k-points, bands at 3 k-points) to 14 s (36 k-points, bands at 39 k-points) on 4 vCPUs (AMD EPYC), summing to 34 s.", "Our DFT code, HSE06 single point with band energies (8 atoms, 75 k-points, bands at 3 k-points): 77 s on 16 vCPUs (AMD EPYC).", "Our DFT code, r²SCAN DFPT Γ-point phonons, permittivity and Born charges with their ground state (8 atoms, 75 k-points, further k-points of its own for the field's response): 46 s on 16 vCPUs (AMD EPYC).", "pydefect, finite-size charge corrections, 18 runs: 2 to 4 s each on 4 vCPUs, summing to 40 s.", "Its runs, timed or not, include those on the perfect crystal, and the semilocal search for the defect's structures."]}}